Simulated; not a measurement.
{"formula": "Y8CuAl3", "space_group": "P6_3mc", "property": "electric field gradients and quadrupole couplings", "method": {"name": "r²SCAN", "program": "dft", "known_error": "In our tests on 74 crystals, 83 quadrupole couplings of various elements lay typically 10% from the measured ones, and within 25% four times in five, though small ones can be far off."}, "notes": ["The gradients are for atoms at rest. Vzz is the tensor's principal value of largest size. A coupling is the size of eQVzz/h, for the isotope's tabulated quadrupole moment Q (Stone, IAEA, INDC(NDS)-0833, 2021). A site's number counts its element's sites in the structure's order."], "caution": "Some of these results are doubtful; see the notes after them.", "values": {"sites": {"Y1": {"Vzz_1e21_V_per_m2": -3.92, "asymmetry": 0.0}, "Y2": {"Vzz_1e21_V_per_m2": 0.53, "asymmetry": 0.0}, "Y3": {"Vzz_1e21_V_per_m2": -3.45, "asymmetry": 0.7}, "Y4": {"Vzz_1e21_V_per_m2": -3.13, "asymmetry": 0.99}, "Cu": {"Vzz_1e21_V_per_m2": 2.61, "asymmetry": 0.0, "Vzz_axis": "along c (towards a neighbouring Y)", "isotope": "63Cu", "quadrupole_coupling_size_MHz": 13.9, "highest_NQR_line_MHz": 6.93}, "Al": {"Vzz_1e21_V_per_m2": 0.9, "asymmetry": 0.76, "isotope": "27Al", "quadrupole_coupling_size_MHz": 3.18, "highest_NQR_line_MHz": 0.875}}}, "structure": {"cell": {"a": 10.379, "c": 6.778}, "sites": [["Y", "2a", 0, 0, 0], ["Y", "2b", "1/3", "2/3", 0.1171], ["Y", "6c", 0.1717, 0.8283, 0.7655], ["Y", "6c", 0.473, 0.527, 0.4797], ["Cu", "2b", "1/3", "2/3", 0.7131], ["Al", "6c", 0.1647, 0.8353, 0.246]], "relaxed_in": "r²SCAN", "starting_structure": "a guess, made by putting other elements into another crystal's structure, and relaxing or resizing it with learned potentials"}, "ground_state": {"method": "r²SCAN", "program": "dft", "energy_above_hull_meV_per_atom": 3, "magnetic_order": "none"}, "notes_on_the_results": {"notes": ["By Löwdin's projections, Cu's d orbitals hold 9.65 electrons, and dxy + dx²−y² − (dxz + dyz)/2 − dz² is −0.01, with z along the axis of Vzz. These counts move charge from anions to cations, so they compare only between sites with like neighbours, and to about 0.03 electron. A positive imbalance makes Vzz more positive, but uneven p orbitals, which aren't counted, often outweigh it.", "At Y1, Y2, Y3, Y4 and Al, a coarser mesh of k-points may change the gradient by up to a quarter, or by 0.04 × 10²¹ V/m² where it is small.", "Where the asymmetry is near 1, Vzz's sign and axis say little."]}, "run_times": {"this_property": ["r²SCAN single point with electric field gradients, 2 runs (24 atoms): 26 s (200 k-points) and 39 s (360 k-points) on 16 vCPUs (AMD EPYC).", "r²SCAN single point (24 atoms, 200 k-points): 34 s on 16 vCPUs (AMD EPYC).", "Together these used 26 vCPU-minutes."]}}